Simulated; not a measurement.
{"property": "migration barrier, by several methods", "host": "Al2O3", "host_structure": "corundum", "defect": "interstitial Ta", "charge": 2, "unpaired_electrons": 1, "definition": "The highest point of the lowest path that was found on which the guest can travel without end in at least one direction, counted from the defect's lowest form (a form is a relaxed local minimum), at a fixed charge and spin. As for diffusion in equilibrium, the path needn't pass through that form, though a guest that starts there has to get out of it first. The guest may take a host atom's site while that atom stays beside it (within 3.3 Å for the lowest form, unless the path has a lower one, and about 4.7 Å on the way, or 0.3 Å more in the larger cell). It leaves out the energy to form the defect, and any trapping at others. That path is r²SCAN's, for travel along [0 0 1]. A rough first look in r²SCAN tried the charges +5, +4, +3 and +2. This one was taken as the lowest of those over part of the gap. It needn't be the stable one at a given Fermi level.", "in_every_method": "The structures are r²SCAN's, in fixed supercells on the host's r²SCAN lattice, and the other methods' values are at those. A method shares the doubts of those that it builds on. There is no zero-point, thermal or spin–orbit term, and the two functionals have no added dispersion term. The number of unpaired electrons is held. A charged cell has a uniform background, and no correction, which would nearly cancel in a barrier.", "check_against_measurements": "The only measured barriers of interstitials in oxides were of H, Li and He in TiO₂, SnO₂ and In₂O₃. The methods agreed far better with each other than with those. The search can miss a lower form or path, which no later method would mend, and a measured barrier can include trapping or be along a harder direction.", "methods": [{"method": "r²SCAN", "program": "dft", "how": "Plane-wave PAW DFT, on the host's r²SCAN lattice, with the supercell fixed and all atoms free. Forms were relaxed from many starts and joined by climbing-image elastic bands, in r²SCAN at 420 eV, in 80 sites with one mean-value k-point. The search then went on from its low forms and hops in 270 sites with the Γ point. In all it took 240 relaxations and 200 bands in r²SCAN. r²SCAN's barrier is from single points on the deciding structures, at 520 eV with one mean-value k-point. Those runs were made earlier, and aren't among the times below.", "known_error": "It missed 5 measured barriers in oxides by 0.42 eV on average (at worst 1.16 too low).", "barrier_eV": 2.78}, {"method": "HSE06", "program": "dft", "how": "r²SCAN's value, plus the change from r²SCAN to HSE06 in self-consistent single points, in 80 sites at 520 eV with one mean-value k-point.", "known_error": "It missed 5 measured barriers in oxides by 0.44 eV on average (at worst 1.17 too low).", "barrier_eV": 2.87}, {"method": "RPA+ on r²SCAN's orbitals", "program": "dft", "how": "r²SCAN's value, plus the change from r²SCAN to exact exchange with random-phase correlation and a local short-range correction, evaluated once on r²SCAN's orbitals. That is for the whole cell of 80 sites at 500 eV, without the cores' correlation, at the one k-point (½, ½, 0).", "known_error": "It missed 5 measured barriers in oxides by 0.47 eV on average (at worst 1.16 too low). Another k-point moved its change by up to 0.24 eV in a test with a small gap, and by 0.03 or less in four others.", "barrier_eV": 2.99, "each_run_with_its_scf": ["10.2 minutes on 32 vCPUs, with 18 GiB", "9.0 minutes on 32 vCPUs, with 18 GiB"]}, {"method": "RPA+ on HSE06's orbitals", "program": "dft", "how": "HSE06's value, plus the change from HSE06 to exact exchange with random-phase correlation and a local short-range correction, evaluated once on HSE06's orbitals. That is for the whole cell of 80 sites at 500 eV, without the cores' correlation, at the one k-point (½, ½, 0).", "known_error": "It missed 5 measured barriers in oxides by 0.47 eV on average (at worst 1.16 too low). Other k-points moved its change by up to 0.05 eV in five hops in Si and Ge.", "barrier_eV": 2.95, "each_run_with_its_scf": ["12.3 minutes on 32 vCPUs, with 27 GiB", "14.0 minutes on 32 vCPUs, with 26 GiB"]}, {"method": "CCSD(T) embedded in RPA+", "program": "dft", "how": "The value in RPA+ on HSE06's orbitals, plus the change when coupled cluster with singles, doubles and perturbative triples replaces it for a region around the defect, in the same cell and at the same k-point. It keeps about 8 to 11 virtual natural orbitals for each occupied one, with an MP2 correction for more. The rest of the crystal stays in RPA+.", "known_error": "It missed 5 measured barriers in oxides by 0.46 eV on average (at worst 1.13 too low). A larger region or more virtual orbitals moved it by up to 0.03 eV in five simple closed-shell hops.", "why_null": "It wasn't run, since a region of whole shells, with all the nearest neighbours of the atoms that change, would have over about 33 occupied orbitals, the limit that was set for these machines' memory.", "barrier_eV": null}], "structures": {"about": "r²SCAN's places in the smaller cell, in Å, of the atoms near the change, at the minimum and then at the saddle, where like atoms are paired by nearness. The saddle needn't lie beside the minimum, so the arrows needn't show a single hop, and an atom's periodic image may be nearer to the guest than the place that is shown.", "unit_cell_ang": [[4.759, 0.0, 0.0], [-2.379, 4.121, 0.0], [0.0, 0.0, 12.995]], "supercell_ang": [[4.759, 8.242, 0.0], [-4.759, 8.242, 0.0], [0.0, -5.495, 8.663]], "atoms": ["Ta 0.00 0.00 0.00 → 0.07 -0.02 -0.94", "Al -0.01 0.03 -2.32 → -2.37 1.37 -2.18", "O 0.71 1.31 -3.31 → 0.73 1.37 -3.32", "O -1.49 -0.03 -3.31 → -1.68 0.10 -3.32", "O 0.76 -1.26 -3.30 → 0.74 -1.30 -3.26", "O -0.83 1.62 -1.08 → -1.00 1.65 -1.02", "O -3.09 -0.13 -1.09 → -3.07 0.03 -1.09", "O -1.66 2.86 -3.24 → -1.68 2.74 -3.24", "O -4.03 1.26 -3.24 → -3.92 1.33 -3.23", "O -3.33 2.78 -1.08 → -3.23 2.69 -1.10", "O 1.79 -0.10 -1.06 → 2.01 -0.09 -1.08", "O -0.95 -1.52 -1.06 → -1.06 -1.60 -1.07", "O 0.94 1.52 1.07 → 0.89 1.39 0.94", "O -1.78 0.10 1.08 → -1.87 0.08 1.28", "O 0.83 -1.61 1.09 → 0.81 -1.60 1.10", "Al -2.40 1.39 -4.10 → -2.41 1.34 -4.48", "Al 0.01 -0.02 2.32 → -0.04 -0.05 1.80", "Al -2.49 1.41 -0.25 → -2.45 1.41 0.19", "Al 0.00 0.00 -4.76 → 0.01 0.01 -4.37", "Al -0.01 2.79 -2.41 → 0.08 2.79 -2.49", "Al -2.40 -1.39 -2.41 → -2.37 -1.44 -2.46", "Al 2.40 -1.38 -2.41 → 2.35 -1.35 -2.46", "Al -4.76 2.75 -2.42 → -4.82 2.79 -2.42", "Al -4.75 0.01 -1.92 → -4.83 -0.06 -1.92", "Al -2.39 4.13 -1.92 → -2.38 4.22 -1.91", "Al 2.49 -1.41 0.26 → 2.48 -1.39 0.28", "Al -2.47 -1.46 0.25 → -2.41 -1.44 0.30", "Al 2.47 1.46 -0.24 → 2.47 1.43 -0.23", "Al 0.03 -2.88 -0.23 → 0.03 -2.85 -0.19", "Al -0.03 2.88 0.24 → -0.04 2.84 0.25", "O 1.65 -2.63 -1.09 → 1.63 -2.60 -1.08", "O 1.45 2.75 -1.10 → 1.42 2.73 -1.11", "O -5.45 1.48 -1.08 → -5.42 1.49 -1.09", "O -3.84 4.13 -3.25 → -3.82 4.10 -3.22", "O -4.03 -1.25 -3.22 → -4.03 -1.24 -3.26", "O 3.09 0.13 1.10 → 3.13 0.13 1.13", "Al 2.40 1.38 -4.10 → 2.37 1.40 -4.08", "O -0.73 4.06 -1.09 → -0.74 4.03 -1.11", "O -1.66 2.63 1.10 → -1.63 2.65 1.20", "O -1.45 -2.75 1.11 → -1.43 -2.77 1.08"]}, "run_times": ["r²SCAN single point, in the DFT code, 2 runs (81 atoms): 12 to 14 s each on 16 vCPUs (AMD EPYC).", "HSE06 single point, in the DFT code, 2 runs (81 atoms): 67 to 74 s each on 16 vCPUs (AMD EPYC).", "RPA+ single point on r²SCAN's orbitals, in the DFT code, 2 runs (81 atoms): 541 to 616 s each on 32 vCPUs (AMD EPYC).", "RPA+ single point on HSE06's orbitals, in the DFT code, 2 runs (81 atoms): 741 to 843 s each on 32 vCPUs (AMD EPYC)."]}